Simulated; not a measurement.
{"formula": "RhPd2Sb6", "space_group": "P-31m", "property": "optical response and colour of a metal", "method": {"name": "r²SCAN", "program": "dft", "known_error": "In our tests on 21 metals, its reflectance near 633 nm missed the measured one by 4 percentage points in the median, but by 19 to 28 in copper, TiN and AuAl₂, and in an earlier test by 38 in VN."}, "notes": ["The spectrum is that of independent particles, without local fields or spin–orbit coupling. The free electrons' damping isn't calculated, but taken as 0.1 eV. The transitions between bands are smeared by 0.1 eV, and their lifetimes, which would smooth peaks and dips, are left out.", "A reflectance is a flat surface's at normal incidence, and the colour is that of its mirror reflection in daylight. They and ε are means over polarisations. The film is free-standing and has that mean ε, and the sunlight is AM1.5G. The sphere is far smaller than the wavelength, and a value for a range is a mean over photon energy.", "The lowest plasmon is taken as the first energy at which ε₁ rises through zero with an ε₂ under 2, or under 5 if that zero is sharp. The strongest peak of energy loss can lie far higher. Over 8 eV ε₁ often grazes zero, so the plasmon can be many eV wide, and another zero could have counted. Its energy hasn't been tested against measurement."], "structure": {"cell": {"a": 6.827, "c": 5.236}, "sites": [["Rh", "1a", 0, 0, 0], ["Pd", "2d", "1/3", "2/3", 0.5], ["Sb", "6k", 0.3534, 0, 0.2172]], "relaxed_in": "r²SCAN", "starting_structure": "a calculated one from the Alexandria database"}, "values": {"unscreened_plasma_energy_of_free_electrons_eV": 3.78, "least_unscreened_plasma_energy_over_polarisations_eV": 3.61, "polarisation_of_plasmon_and_onset": "along c", "lowest_plasmon_eV": 16.02, "interband_onset_eV": null, "reflectance_percent": {"450 nm": 64, "550 nm": 63, "633 nm": 62, "650 nm": 61}, "permittivity_at_633_nm": {"ε1": -0.95, "ε2": 33}, "interband_ε2": {"0.5 eV": 48, "0.75 eV": 35, "1 eV": 30, "1.25 eV": 35, "1.5 eV": 39, "2 eV": 33, "3 eV": 16, "5 eV": 5.7}, "plasmonic_quality_−ε1/ε2_at_633_nm": 0.03, "colour_CIELAB": {"L*": 83, "a*": 0, "b*": -1, "C*": 1}, "sunlight_absorbed_by_an_opaque_piece_percent": 38, "daylight_through_a_10_nm_film_percent": 14, "width_of_hyperbolic_range_eV": 0.0, "absorption_of_a_small_sphere_in_water_um2_per_um3": {"400 to 700 nm": 11, "700 to 1350 nm": 3.5}, "mean_interband_ε2_from_800_to_2500_nm": 36}, "ground_state": {"method": "r²SCAN", "program": "dft", "energy_above_hull_meV_per_atom": 88, "magnetic_order": "none"}, "notes_on_the_results": {"notes": ["The free electrons' plasma energy is 3.78 eV (3.6 across c and 4.1 along c). The plasmon is given for light polarised along c, where the crystal conducts best. That polarisation's ε₁ first rises through zero at 0.89 eV, but with an ε₂ of 32 that is too damped to count as a plasmon. The lowest zero that is sharp, or has little loss, is the plasmon at 16.02 eV.", "Up to 8 eV, the mean ε₂ of the transitions between bands has local peaks of 39 at 1.5 eV and 5.6 at 6.4 eV. For light polarised along c, the ε₂ of the transitions between bands is already over 1 at 0.3 eV, the lowest energy that is looked at, so no onset is given. A clear window, in which it stays under 1 just above the plasmon, is looked for only where the plasmon lies under 5 eV.", "At 633 nm, by axis, ε is −4.0 + 36i across c and 5.1 + 27i along c. Depending on the polarisation, it reflects 65% across c and 56% along c, a contrast of 9 points.", "The absorption of a small sphere of it in water has no strong, clear peak between 0.5 and 5 eV, but rises to 95 μm² per μm³ by 5 eV. The sphere's plasmon needs ε₁ near −3.5 and a small ε₂.", "From 1.80 eV to 2.20 eV, ε₁ is negative for one polarisation and positive for another, and that is the widest of several such stretches. But to count as hyperbolic it has to be larger in size than ε₂ in both, and no such range is 0.05 eV wide. Within that stretch it comes nearest at 2.04 eV, where ε is −5.4 + 34i across c and 4.5 + 28i along c."]}, "run_times": {"this_property": ["r²SCAN single point with independent-particle optics (9 atoms, 324 k-points, 148 bands, k·p interpolation between the k-points): 88 s on 4 vCPUs (AMD EPYC)."]}}